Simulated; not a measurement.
{"formula": "Pu2SbTe", "space_group": "P4/mmm", "property": "orbital make-up of the electronic states", "method": {"name": "r²SCAN+rVV10, with Löwdin's projections of the states", "program": "our DFT code", "known_error": "In our tests on 61 crystals, our DFT code and VASP agreed within 0.05 eV on a centre and 1 point on a share nine times in ten, but another choice of orbitals often changes a share by 10 to 60% of itself, and typically moves a centre by 0.1 eV, or by 0.3 for an early metal's d and 0.7 for a metal's p."}, "notes": ["Our DFT code projects the states on free atoms' orbitals, made orthogonal by Löwdin's method, and our own script averages over energy, so counts and shares are approximate.", "A shell's centre is the mean energy of the middle 80% of its filled states, over all its element's atoms, and its marks are the means around their 10% and 90% points. Its count includes its share of the bonds, so a formally empty shell has one too.", "Energies are from the Fermi level, and states are counted down to −12 eV, or −17 for Pu 6d, Sb 5s, Sb 5p, Te 5s and Te 5p. A shell may have gaps between its marks, so its centre is a mean and needn't be a level. Weight in a distant band can pull a mark far out, and the centre too.", "In reality the 5f states of Pu are much changed by spin–orbit coupling and by correlation, which are left out, so their figures are only a rough guide.", "Densities of states are of both spins, and are converged to about 5%, except beside narrow peaks and in dips. Those at the Fermi level are averaged over about 0.1 eV, so beside a steep edge they take in its tail.", "The rest of the states lies in shells that aren't named, such as most elements' outer s, or in no orbital, as between the atoms. Most metals' empty p shells aren't projected on, so their neighbours' counts and shares take in part of that weight.", "The d shell of Pu is wide enough to take in part of the neighbours' states, so its weight in the filled states and at the Fermi level can be too high.", "These states are calculated without spin–orbit coupling, which would split Sb 5p and Te 5p.", "The remaining notes are on the crystal's structure and ground state.", "A partly filled 5f shell has several states in r²SCAN, and a calculation can end in one that is up to 0.1 eV per atom above the lowest, with another gap and another ranking of the magnetic orders. In our tests, r²SCAN's volumes for metals with moments on plutonium ran from 6% too small to 10% too large.", "The ground state's moments on plutonium are the spins alone, without the orbital moments that spin–orbit coupling brings. The real moments on plutonium, and their order, may be quite different, and in many such metals they vanish.", "DFT can miss strong correlation in the 5f bands of plutonium, so the real states at the Fermi level may be quite different.", "r²SCAN+rVV10 can give a metal moments that are too large, or that the real one lacks, and can choose the wrong order."], "caution": "The crystal's structure or ground state is in some doubt; see the notes after the results.", "structure": {"cell": {"a": 4.462, "c": 6.301}, "sites": [["Pu", "1a", 0, 0, 0], ["Pu", "1d", 0.5, 0.5, 0.5], ["Sb", "1b", 0, 0, 0.5], ["Te", "1c", 0.5, 0.5, 0]], "relaxed_in": "r²SCAN+rVV10", "starting_structure": "a guess, made by putting other elements into another crystal's structure, and relaxing or resizing it with learned potentials"}, "values": {"filled_shells": {"Pu 6d": {"electrons_per_atom": 2.1, "centre_eV": null, "lower_mark_eV": null, "upper_mark_eV": -0.7}, "Pu 5f": {"electrons_per_atom": 5.5, "centre_eV": -0.78, "lower_mark_eV": -1.5, "upper_mark_eV": -0.2}, "Sb 5s": {"electrons_per_atom": 1.4, "centre_eV": -8.9, "lower_mark_eV": -9.3, "upper_mark_eV": -7.9}, "Sb 5p": {"electrons_per_atom": 3.5, "centre_eV": -2.05, "lower_mark_eV": -3.4, "upper_mark_eV": -1.2}, "Te 5s": {"electrons_per_atom": 1.5, "centre_eV": -11.84, "lower_mark_eV": -12.1, "upper_mark_eV": -11.4}, "Te 5p": {"electrons_per_atom": 4.2, "centre_eV": -3.56, "lower_mark_eV": -4.6, "upper_mark_eV": -2.5}}, "states_at_the_fermi_level_per_eV_per_atom": 1.46, "mean_states_per_eV_per_atom_in_ranges_from_the_fermi_level": {"−1.5 to 0 eV": 1.98, "−0.3 to 0 eV": 1.91, "0 to 0.3 eV": 0.78, "0 to 1.5 eV": 0.81}, "shares_at_the_fermi_level_percent": {"Pu 5f": 88, "Pu 6d": 9, "Sb 5p": 2, "Te 5p": 1, "the rest": 1}, "states_at_the_fermi_level_per_eV_per_atom_of_its_element": {"Pu 6d": 0.26, "Pu 5f": 2.55, "Sb 5s": 0.004, "Sb 5p": 0.13, "Te 5s": 0.003, "Te 5p": 0.042}}, "ground_state": {"method": "r²SCAN+rVV10", "program": "our DFT code", "energy_above_hull_meV_per_atom": 0, "magnetic_order": "ferromagnetic"}, "notes_on_the_results": {"notes": ["Part of Pu 6d lies far down, among the s bands, which pull its lower mark down to −9.9 eV, and can pull its centre too, which comes out at −3.32 eV, so neither is given as a value.", "Within 1.5 eV of the Fermi level the density of states, per eV and atom and averaged over about 0.1 eV, is highest (3.32) at −1.05 eV. It stays above half of that from −1.38 to −0.78 eV. Within 1.5 eV of the Fermi level it is lowest (0.42) at +0.90 eV.", "The remaining notes are on the crystal's structure and ground state.", "Spin–orbit coupling takes the ground state's density of states at the Fermi level from 1.46 to 2.35 per eV per atom. So large a change may come from a sharp peak, and is then unreliable."]}, "run_times": {"this_property": ["Our DFT code, r²SCAN+rVV10 single point with density of states (4 atoms, 384 k-points, 2,475-point k-mesh for the density of states, spin-polarised): 44 s on 16 vCPUs (Intel Xeon)."]}}